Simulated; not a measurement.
{"series": "Capture at the levels of As_Si–Zr_Si in α-quartz SiO₂", "what_changes": "the charge", "about": "These values are gathered from the members' own records, and the series may have further members that aren't given here. A pair of members is compared in the methods that have both. The methods disagree on it if two put it in opposite orders, each by more than any stated margin, and it's otherwise too close to tell if one is within that margin. Signs are counted likewise. A percentage is null where the mean size is within the margin. Agreement between methods doesn't show that they're right.", "quantities": [{"quantity": "the level above the valence band, in eV", "methods_and_checks": ["DFT, in supercells of 120 to 224 sites, with the screened hybrid HSE06, r²SCAN with 1/ε∞ of exact exchange (DD-r²SCAN), the middle-range hybrid HISS and plain r²SCAN. Each has its own band edges and its own curves, along the line between the two charges' minima. A small v is a vacancy. HSE06's levels passed their lab check, missing 55 measured ones, mostly in Si, Ge and GaN, by 0.13 eV on average (10% of the gap), while HISS's and r²SCAN's failed it. HSE06's differences within a host missed by 0.14 eV, nearly their own mean size, its only three in oxides were about 0.4 eV too shallow, and no gate oxide or silicon nitride was checked."], "members": [{"member": "(+1/0)", "note": "0 is never the stable charge. Its own record has further notes.", "HSE06": 4.35, "DD-r²SCAN": 6.14, "HISS": 5.19, "r²SCAN": 3.28}, {"member": "(0/-1)", "note": "0 is never the stable charge. Its own record has further notes.", "HSE06": 3.7, "DD-r²SCAN": 5.46, "HISS": 4.33, "r²SCAN": 2.84}], "agreement": {"margin": 0.03, "all methods": {"on_each_member's_sign": {"agree": 2, "disagree": 0}, "on_each_pair's_order": {"disagree": 0}}, "DD-r²SCAN against HSE06": {"on_each_member's_sign": {"agree": 2, "disagree": 0}, "on_each_pair's_order": {"disagree": 0}, "mean_difference": 1.77, "mean_absolute_difference_as_percent_of_the_mean_size": 44.1, "mean_absolute_difference_in_changes_between_members_as_percent_of_their_mean_size": 4.6}, "HISS against HSE06": {"on_each_member's_sign": {"agree": 2, "disagree": 0}, "on_each_pair's_order": {"disagree": 0}, "mean_difference": 0.735, "mean_absolute_difference_as_percent_of_the_mean_size": 18.3, "mean_absolute_difference_in_changes_between_members_as_percent_of_their_mean_size": 32.3}, "r²SCAN against HSE06": {"on_each_member's_sign": {"agree": 2, "disagree": 0}, "on_each_pair's_order": {"disagree": 0}, "mean_difference": -0.965, "mean_absolute_difference_as_percent_of_the_mean_size": 24.0, "mean_absolute_difference_in_changes_between_members_as_percent_of_their_mean_size": 32.3}}}, {"quantity": "the mean of the two charges' relaxation energies, in eV", "methods_and_checks": ["DFT, in supercells of 120 to 224 sites, with the screened hybrid HSE06, r²SCAN with 1/ε∞ of exact exchange (DD-r²SCAN), the middle-range hybrid HISS and plain r²SCAN. Each has its own band edges and its own curves, along the line between the two charges' minima. A small v is a vacancy. These missed their lab check: 20 in HSE06, mostly in GaN, were too large by 0.17 eV on average (53% of their mean), as an offset and not a factor, though changes within a host were good to 28%."], "members": [{"member": "(+1/0)", "note": "0 is never the stable charge. Its own record has further notes.", "HSE06": 2.81, "DD-r²SCAN": 3.27, "HISS": 3.16, "r²SCAN": 2.65}, {"member": "(0/-1)", "note": "0 is never the stable charge. Its own record has further notes.", "HSE06": 1.93, "DD-r²SCAN": 2.2, "HISS": 2.13, "r²SCAN": 1.77}], "agreement": {"margin": 0.03, "all methods": {"on_each_member's_sign": {"agree": 2, "disagree": 0}, "on_each_pair's_order": {"disagree": 0}}, "DD-r²SCAN against HSE06": {"on_each_member's_sign": {"agree": 2, "disagree": 0}, "on_each_pair's_order": {"disagree": 0}, "mean_difference": 0.365, "mean_absolute_difference_as_percent_of_the_mean_size": 15.4, "mean_absolute_difference_in_changes_between_members_as_percent_of_their_mean_size": 21.6}, "HISS against HSE06": {"on_each_member's_sign": {"agree": 2, "disagree": 0}, "on_each_pair's_order": {"disagree": 0}, "mean_difference": 0.275, "mean_absolute_difference_as_percent_of_the_mean_size": 11.6, "mean_absolute_difference_in_changes_between_members_as_percent_of_their_mean_size": 17.0}, "r²SCAN against HSE06": {"on_each_member's_sign": {"agree": 2, "disagree": 0}, "on_each_pair's_order": {"disagree": 0}, "mean_difference": -0.16, "mean_absolute_difference_as_percent_of_the_mean_size": 6.8, "mean_absolute_difference_in_changes_between_members_as_percent_of_their_mean_size": 0.0}}}, {"quantity": "the classical barrier to capturing a hole, in eV, where the level is in the gap and the curves give one under 2.5", "methods_and_checks": ["DFT, in supercells of 120 to 224 sites, with the screened hybrid HSE06, r²SCAN with 1/ε∞ of exact exchange (DD-r²SCAN), the middle-range hybrid HISS and plain r²SCAN. Each has its own band edges and its own curves, along the line between the two charges' minima. A small v is a vacancy. These missed their lab check: half of 16 in HSE06 were 0.12 to 2.3 eV where the measured activation energy is under 0.09, so a high one doesn't show that the real capture is slow."], "members": [{"member": "(+1/0)", "note": "0 is never the stable charge. Its own record has further notes.", "r²SCAN": 0.06}, {"member": "(0/-1)", "note": "0 is never the stable charge. Its own record has further notes. HSE06's, HISS's and r²SCAN's rest on an extended curve."}]}]}